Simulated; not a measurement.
{"formula": "LaIr2", "space_group": "Fd-3m", "property": "relaxed structure and ground state", "method": {"name": "BLYP", "program": "dft", "in_general": "The crystal is relaxed with density functional theory in a plane-wave PAW code, using BLYP, a GGA functional, with spin. DFT starts from a learned potential's guess (PET-MAD or PET-OMat) where that lies near the starting structure, and from the starting structure too where the guess goes far. A few collinear magnetic orders are tried wherever a moment survives, and the relaxation keeps the starting symmetry unless such an order lowers it. All this is at 0 K, for perfectly ordered crystals, without zero-point energy, spin–orbit coupling, a Hubbard U or long-range dispersion forces."}, "structure": {"origin_choice": 2, "cell": {"a": 7.884}, "sites": [["La", "8a", 0.125, 0.125, 0.125], ["Ir", "16d", 0.5, 0.5, 0.5]], "relaxed_in": "BLYP", "starting_structure": "a measured one from the Crystallography Open Database", "before_relaxation": {"space_group": "Fd-3m", "origin_choice": 2, "cell": {"a": 7.686}, "sites": [["La", "8a", 0.125, 0.125, 0.125], ["Ir", "16d", 0.5, 0.5, 0.5]]}}, "values": {"volume_Å3_per_atom": 20.42, "density_g_per_cm3": 14.18, "formation_energy_eV_per_atom": -0.819, "band_gap_eV": 0.0, "magnetic_order": "none"}, "measured": ["Measured at an unlisted temperature: a = 7.686 Å (Compton and Matthias, Acta Crystallographica 12, 651, 1959; COD 2310884). The relaxed volume is 7.9% larger."], "notes_on_the_results": {"notes": ["Relaxed LaIr₂: space group Fd-3m, 6 atoms in the primitive cell, 20.42 Å³ per atom, 14.18 g/cm³", "Neighbours: La has 12 Ir at 3.27 Å and 4 La at 3.41 Å. Ir has 6 Ir at 2.79 Å and 6 La at 3.27 Å [icosahedron].", "Formation energy: −0.819 eV per atom, from double hcp La (space group P6_3/mmc) and fcc Ir (space group Fm-3m).", "Magnetism: no moments. No lower state came from starting with parallel spins.", "Band gap (BLYP): none, so it is a metal. The density of states at the Fermi level, averaged over about 0.1 eV, is 0.40 per eV per atom."]}, "run_times": {"this_calculation": ["BLYP single point, 5 runs (6 atoms): from 6 s (7×7×7 k-mesh, light settings) to 10 s (9×9×9 k-mesh) on 4 vCPUs (AMD EPYC), summing to 42 s.", "BLYP relaxation (6 atoms, 7×7×7 k-mesh, 5 steps): 11 s on 4 vCPUs (AMD EPYC).", "BLYP single point with band energies (6 atoms, 7×7×7 k-mesh, bands at 72 k-points): 15 s on 4 vCPUs (AMD EPYC).", "Together these used 4.5 vCPU-minutes."]}}